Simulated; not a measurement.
{"formula": "Sr3FeGe2O9", "space_group": "P-3m1", "property": "lattice thermal conductivity", "of": {"temperature_K": 300}, "method": {"name": "harmonic phonons by finite displacements in r²SCAN+U", "program": "Our DFT code for the forces and phonopy 4.13 for the interpolation, with our own scripts for the force constants and sums", "known_error": "In our tests of r²SCAN, 11 of 136 crystals with a measured structure had an imaginary mode, and in 7 crystals whose lowest mode was at 20i to 73i cm⁻¹, VASP's lay within 9 cm⁻¹ of it."}, "notes": ["The electrons are smeared by 0.15 eV, which weakens any anomaly that comes from the Fermi surface.", "r²SCAN can invent an imaginary mode in a magnetic metal: in our test it gave a stable ferromagnet (hcp Co) a large one, in two programs.", "The k-points can move a metal's low modes far: in our tests a denser mesh raised one by half in one metal, and made a large imaginary one real in another.", "The remaining notes are on the crystal's structure and ground state.", "r²SCAN+U can choose the wrong magnetic order, or give one to a crystal that really has none."], "caution": "Some of these results are doubtful; see the notes after them.", "structure": {"cell": {"a": 5.41, "c": 6.653}, "sites": [["Sr", "1a", 0, 0, 0], ["Sr", "2d", "1/3", "2/3", 0.3365], ["Fe", "1b", 0, 0, 0.5], ["Ge", "2d", "1/3", "2/3", 0.8369], ["O", "3e", 0.5, 0, 0], ["O", "6i", 0.1699, 0.8301, 0.6697]], "relaxed_in": "r²SCAN+U (U = 2.5 eV on Fe)", "starting_structure": "a calculated one from the Alexandria database"}, "values": {"conductivity_W_per_m_K": null}, "ground_state": {"method": "r²SCAN+U", "program": "our DFT code", "energy_above_hull_meV_per_atom": 73, "magnetic_order": "ferromagnetic"}, "notes_on_the_results": {"notes": ["No conductivity was calculated, since the Boltzmann equation needs every phonon to be real.", "There are imaginary modes at 1 of the 4 wavevectors that were calculated. The lowest calculated mode is 51i cm⁻¹ at M. It has 83% of its kinetic energy on O. O moves furthest. So the crystal, as calculated, would distort at 0 K, unless zero-point motion prevents it. Heat can make such a structure stable, which harmonic phonons can't show.", "The remaining notes are on the crystal's structure and ground state.", "The ground state's Fermi level lies about 0.4 eV below a gap of about 1.7 eV, with 1 hole between them for every 15 atoms.", "The crystal comes out as a metal with its U, which suits insulators: a U favours moments, and an order of charges or orbitals that would open a gap can be missed."]}, "run_times": {"this_property": ["Our DFT code, r²SCAN+U single point, 69 runs (spin-polarised): from 15 s (15 atoms, 288 k-points) to 6.5 min (30 atoms, 400 k-points) on 16 vCPUs, summing to 2.2 h.", "phonopy, phonon spectrum and thermal properties from given force constants (15 atoms): 3 s on 4 vCPUs (Intel Xeon).", "phonopy, phonon density of states from given force constants (15 atoms): 2 s on 4 vCPUs (Intel Xeon).", "Together these used 34 vCPU-hours."]}}